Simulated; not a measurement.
{"formula": "Ba2TaN3", "space_group": "Cmce", "property": "electronic permittivity and Born charges", "method": {"name": "HSE06 perturbation theory, with the ions held, on the structure from r²SCAN", "program": "dft", "known_error": "In our tests of HSE06 on 19 crystals without moments, the electronic permittivity was typically 2% from the measured one, and at worst 35% too low."}, "notes": ["The indices and the reflectance, at normal incidence, hold well below the gap and above the vibrations, and the polarisability is by Clausius and Mossotti's relation. A single permittivity is a mean over directions, and the single index and the reflectance follow from the mean electronic permittivity. The principal indices are listed lowest first, and the birefringence is their spread.", "Tensors have x along a and y in the plane of a and b, and a Born tensor is that of the atom at its site's listed position, with a row for each direction of the field. An element's sites are numbered in the structure's order.", "The values leave out spin–orbit coupling.", "The remaining notes are on the crystal's structure and ground state.", "One of its competing phases is an azide, and r²SCAN makes azides too stable beside N₂. So an azide can seem stable though the real one would release energy by giving off N₂.", "The gap in r²SCAN is typically 20 to 30% too narrow, by our tests."], "caution": "Some of these results are doubtful; see the notes after them.", "values": {"electronic_permittivity": 5.4, "refractive_index": 2.32, "principal_refractive_indices": [2.304, 2.305, 2.359], "birefringence": 0.056, "reflectance_below_the_gap": 0.158, "electronic_polarisability_Å3_per_formula_unit": 17.3, "electronic_permittivity_tensor": [[5.31, 0, 0], [0, 5.31, 0], [0, 0, 5.57]], "born_charges_e": [{"site": "Ba1", "mean": 2.78, "tensor": [[2.53, 0, 0], [0, 2.96, 0.19], [0, -0.03, 2.85]]}, {"site": "Ba2", "mean": 2.54, "tensor": [[2.25, 0, 0], [0, 2.57, -0.26], [0, -0.17, 2.8]]}, {"site": "Ta", "mean": 3.61, "tensor": [[3.92, 0, 0], [0, 3.18, 0.46], [0, -0.15, 3.72]]}, {"site": "N1", "mean": -2.97, "tensor": [[-4.51, 0, 2.02], [0, -1.27, 0], [1.8, 0, -3.11]]}, {"site": "N2", "mean": -2.89, "tensor": [[-2.06, 0, 0], [0, -4.22, 0.63], [0, 0.74, -2.38]]}, {"site": "N3", "mean": -3.07, "tensor": [[-2.13, 0, 0], [0, -3.22, 1.15], [0, 1.17, -3.87]]}]}, "structure": {"cell": {"a": 6.17, "b": 11.915, "c": 13.298}, "sites": [["Ba", "8f", 0, 0.0541, 0.1401], ["Ba", "8f", 0, 0.1346, 0.5777], ["Ta", "8f", 0, 0.2474, 0.3351], ["N", "8e", 0.25, 0.2846, 0.25], ["N", "8f", 0, 0.0909, 0.3701], ["N", "8f", 0, 0.1579, 0.9514]], "relaxed_in": "r²SCAN", "starting_structure": "a guess, made by putting other elements into another crystal's structure, and relaxing or resizing it with learned potentials"}, "ground_state": {"method": "r²SCAN", "program": "dft", "energy_above_hull_meV_per_atom": 0, "magnetic_order": "none"}, "notes_on_the_results": {"notes": ["Those differ slightly, which adds to the error of any difference between the runs, and can by itself fail a check.", "The field's k-mesh was a little too coarse. So HSE06's response is corrected by two thirds of the change that r²SCAN shows from that mesh to a converged one, since HSE06's electronic permittivity changed by about that share in our tests. Uncorrected, the mean electronic permittivity is 5.33.", "The structure's stability wasn't tested in HSE06. In r²SCAN a vibration at Γ is imaginary, at 71i cm⁻¹."]}, "run_times": {"this_property": ["HSE06 single point (24 atoms, 12 k-points): 41 s on 16 vCPUs (Intel Xeon).", "HSE06 DFPT permittivity and Born charges with their ground state (24 atoms, 12 k-points): 24 min on 32 vCPUs (Intel Xeon).", "r²SCAN DFPT permittivity and Born charges with their ground state (24 atoms, 12 k-points): 46 s on 16 vCPUs (AMD EPYC).", "r²SCAN DFPT permittivity and Born charges with their ground state (24 atoms, 30 k-points, further k-points of its own for the field's response): 77 s on 16 vCPUs (Intel Xeon).", "Together these used 13 vCPU-hours."]}}